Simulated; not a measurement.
{"series": "Responses to fields and strains: Wurtzites with 4 As on anion sites, in a cell of 48 formula units, stress-free", "what_changes": "the host", "about": "These values are gathered from the members' own records, and the series may have further members that aren't given here. A pair of members is compared in the methods that have both. The methods disagree on it if two put it in opposite orders, each by more than any stated margin, and it's otherwise too close to tell if one is within that margin. Signs are counted likewise. A percentage is null where the mean size is within the margin. Agreement between methods doesn't show that they're right.", "quantities": [{"quantity": "the wurtzite phase's static permittivity along c", "methods_and_checks": [{"for": ["AlN", "Al0.75Sc0.25N", "Al0.67Sc0.33N"], "about": "DFT, for one domain at 0 K, from structures that the learned potential PET-MAD proposed. Each functional has its own relaxations. Against measurements, the static permittivity of stress-free cells in r²SCAN+rVV10 had errors of −35 to +15% (9 values) in AlN and its alloys."}, {"for": ["GaN"], "about": "DFT, for one domain at 0 K, from structures that the learned potential PET-MAD proposed. Each functional has its own relaxations. Against measurements, the static permittivity of stress-free cells in r²SCAN+rVV10 had errors of +0 to +1% (2 values) in GaN."}], "members": [{"member": "AlN", "r²SCAN+rVV10": 10.78, "r²SCAN": 10.81, "PBEsol": 11.72, "LDA": 11.41, "HSE06": 10.78}, {"member": "GaN", "r²SCAN+rVV10": 12.04, "r²SCAN": 12.11, "PBEsol": 13.05, "LDA": 12.48, "HSE06": 11.68}, {"member": "Al0.75Sc0.25N", "r²SCAN+rVV10": 14.62, "r²SCAN": 14.66, "PBEsol": 16.35, "LDA": 16.13, "HSE06": 14.35}, {"member": "Al0.67Sc0.33N", "r²SCAN+rVV10": 13.92, "r²SCAN": 14.03, "PBEsol": 15.16, "LDA": 14.88, "HSE06": 13.64}], "agreement": {"margin": 0.05, "all methods": {"on_each_member's_sign": {"agree": 4, "disagree": 0}, "on_each_pair's_order": {"agree": 6, "disagree": 0}}, "r²SCAN against r²SCAN+rVV10": {"on_each_member's_sign": {"agree": 4, "disagree": 0}, "on_each_pair's_order": {"agree": 6, "disagree": 0}, "mean_difference": 0.0625, "mean_absolute_difference_as_percent_of_the_mean_size": 0.5, "mean_absolute_difference_in_changes_between_members_as_percent_of_their_mean_size": 2.0}, "PBEsol against r²SCAN+rVV10": {"on_each_member's_sign": {"agree": 4, "disagree": 0}, "on_each_pair's_order": {"agree": 6, "disagree": 0}, "mean_difference": 1.23, "mean_absolute_difference_as_percent_of_the_mean_size": 9.6, "mean_absolute_difference_in_changes_between_members_as_percent_of_their_mean_size": 19.4}, "LDA against r²SCAN+rVV10": {"on_each_member's_sign": {"agree": 4, "disagree": 0}, "on_each_pair's_order": {"agree": 6, "disagree": 0}, "mean_difference": 0.885, "mean_absolute_difference_as_percent_of_the_mean_size": 6.9, "mean_absolute_difference_in_changes_between_members_as_percent_of_their_mean_size": 26.4}, "HSE06 against r²SCAN+rVV10": {"on_each_member's_sign": {"agree": 4, "disagree": 0}, "on_each_pair's_order": {"agree": 6, "disagree": 0}, "mean_difference": -0.227, "mean_absolute_difference_as_percent_of_the_mean_size": 1.8, "mean_absolute_difference_in_changes_between_members_as_percent_of_their_mean_size": 8.1}}}, {"quantity": "the wurtzite phase's e33, in C/m²", "methods_and_checks": [{"for": ["AlN", "Al0.75Sc0.25N", "Al0.67Sc0.33N"], "about": "DFT, for one domain at 0 K, from structures that the learned potential PET-MAD proposed. Each functional has its own relaxations. Against measurements, the constants e of stress-free cells in r²SCAN+rVV10 had errors of −13 to +24% (14 values) in AlN and its alloys."}, {"for": ["GaN"], "about": "DFT, for one domain at 0 K, from structures that the learned potential PET-MAD proposed. Each functional has its own relaxations. This quantity wasn't checked against measurements in GaN."}], "members": [{"member": "AlN", "r²SCAN+rVV10": 1.39, "r²SCAN": 1.35, "PBEsol": 1.44, "LDA": 1.51, "HSE06": 1.4}, {"member": "GaN", "r²SCAN+rVV10": 0.76, "r²SCAN": 0.69, "PBEsol": 0.74, "LDA": 0.8, "HSE06": 0.73}, {"member": "Al0.75Sc0.25N", "r²SCAN+rVV10": 2.21, "r²SCAN": 2.14, "PBEsol": 2.41, "LDA": 2.52, "HSE06": 2.22}, {"member": "Al0.67Sc0.33N", "r²SCAN+rVV10": 1.7, "r²SCAN": 1.62, "PBEsol": 1.79, "LDA": 1.89, "HSE06": 1.67}], "agreement": {"margin": 0.015, "all methods": {"on_each_member's_sign": {"agree": 4, "disagree": 0}, "on_each_pair's_order": {"agree": 6, "disagree": 0}}, "r²SCAN against r²SCAN+rVV10": {"on_each_member's_sign": {"agree": 4, "disagree": 0}, "on_each_pair's_order": {"agree": 6, "disagree": 0}, "mean_difference": -0.065, "mean_absolute_difference_as_percent_of_the_mean_size": 4.3, "mean_absolute_difference_in_changes_between_members_as_percent_of_their_mean_size": 2.6}, "PBEsol against r²SCAN+rVV10": {"on_each_member's_sign": {"agree": 4, "disagree": 0}, "on_each_pair's_order": {"agree": 6, "disagree": 0}, "mean_difference": 0.08, "mean_absolute_difference_as_percent_of_the_mean_size": 5.9, "mean_absolute_difference_in_changes_between_members_as_percent_of_their_mean_size": 15.0}, "LDA against r²SCAN+rVV10": {"on_each_member's_sign": {"agree": 4, "disagree": 0}, "on_each_pair's_order": {"agree": 6, "disagree": 0}, "mean_difference": 0.165, "mean_absolute_difference_as_percent_of_the_mean_size": 10.9, "mean_absolute_difference_in_changes_between_members_as_percent_of_their_mean_size": 18.9}, "HSE06 against r²SCAN+rVV10": {"on_each_member's_sign": {"agree": 4, "disagree": 0}, "on_each_pair's_order": {"agree": 6, "disagree": 0}, "mean_difference": -0.01, "mean_absolute_difference_as_percent_of_the_mean_size": 1.3, "mean_absolute_difference_in_changes_between_members_as_percent_of_their_mean_size": 3.4}}}, {"quantity": "the wurtzite phase's d33 with its plane clamped, in pm/V", "methods_and_checks": [{"for": ["AlN", "Al0.75Sc0.25N", "Al0.67Sc0.33N"], "about": "DFT, for one domain at 0 K, from structures that the learned potential PET-MAD proposed. Each functional has its own relaxations. Against measurements, the constants d of stress-free cells in r²SCAN+rVV10 had errors of −22 to +28% (9 values) in AlN and its alloys."}, {"for": ["GaN"], "about": "DFT, for one domain at 0 K, from structures that the learned potential PET-MAD proposed. Each functional has its own relaxations. This quantity wasn't checked against measurements in GaN."}], "members": [{"member": "AlN", "r²SCAN+rVV10": 3.79, "r²SCAN": 3.71, "PBEsol": 4.25, "LDA": 4.25, "HSE06": 3.85}, {"member": "GaN", "r²SCAN+rVV10": 2.07, "r²SCAN": 1.91, "PBEsol": 2.15, "LDA": 2.16, "HSE06": 1.98}, {"member": "Al0.75Sc0.25N", "r²SCAN+rVV10": 8.99, "r²SCAN": 8.69, "PBEsol": 10.92, "LDA": 11.04, "HSE06": 9.15}, {"member": "Al0.67Sc0.33N", "r²SCAN+rVV10": 6.8, "r²SCAN": 6.48, "PBEsol": 7.83, "LDA": 8.02, "HSE06": 6.67}], "agreement": {"margin": 0.05, "all methods": {"on_each_member's_sign": {"agree": 4, "disagree": 0}, "on_each_pair's_order": {"agree": 6, "disagree": 0}}, "r²SCAN against r²SCAN+rVV10": {"on_each_member's_sign": {"agree": 4, "disagree": 0}, "on_each_pair's_order": {"agree": 6, "disagree": 0}, "mean_difference": -0.215, "mean_absolute_difference_as_percent_of_the_mean_size": 4.0, "mean_absolute_difference_in_changes_between_members_as_percent_of_their_mean_size": 3.6}, "PBEsol against r²SCAN+rVV10": {"on_each_member's_sign": {"agree": 4, "disagree": 0}, "on_each_pair's_order": {"agree": 6, "disagree": 0}, "mean_difference": 0.875, "mean_absolute_difference_as_percent_of_the_mean_size": 16.2, "mean_absolute_difference_in_changes_between_members_as_percent_of_their_mean_size": 25.7}, "LDA against r²SCAN+rVV10": {"on_each_member's_sign": {"agree": 4, "disagree": 0}, "on_each_pair's_order": {"agree": 6, "disagree": 0}, "mean_difference": 0.955, "mean_absolute_difference_as_percent_of_the_mean_size": 17.6, "mean_absolute_difference_in_changes_between_members_as_percent_of_their_mean_size": 27.9}, "HSE06 against r²SCAN+rVV10": {"on_each_member's_sign": {"agree": 4, "disagree": 0}, "on_each_pair's_order": {"agree": 6, "disagree": 0}, "mean_difference": 0.0, "mean_absolute_difference_as_percent_of_the_mean_size": 2.0, "mean_absolute_difference_in_changes_between_members_as_percent_of_their_mean_size": 4.3}}}, {"quantity": "the wurtzite phase's thickness coupling kt², in %", "methods_and_checks": [{"for": ["AlN", "Al0.75Sc0.25N", "Al0.67Sc0.33N"], "about": "DFT, for one domain at 0 K, from structures that the learned potential PET-MAD proposed. Each functional has its own relaxations. Against measurements, the coupling of stress-free cells in r²SCAN+rVV10 had errors of −4 to +94% (7 values) in AlN and its alloys."}, {"for": ["GaN"], "about": "DFT, for one domain at 0 K, from structures that the learned potential PET-MAD proposed. Each functional has its own relaxations. This quantity wasn't checked against measurements in GaN."}], "members": [{"member": "AlN", "r²SCAN+rVV10": 5.2, "r²SCAN": 5.0, "PBEsol": 5.6, "LDA": 6.0, "HSE06": 5.4}, {"member": "GaN", "r²SCAN+rVV10": 1.5, "r²SCAN": 1.2, "PBEsol": 1.4, "LDA": 1.5, "HSE06": 1.4}, {"member": "Al0.75Sc0.25N", "r²SCAN+rVV10": 13.3, "r²SCAN": 12.5, "PBEsol": 15.4, "LDA": 16.3, "HSE06": 13.8}, {"member": "Al0.67Sc0.33N", "r²SCAN+rVV10": 8.6, "r²SCAN": 7.8, "PBEsol": 9.5, "LDA": 10.3, "HSE06": 8.4}], "agreement": {"margin": 0.15, "all methods": {"on_each_member's_sign": {"agree": 4, "disagree": 0}, "on_each_pair's_order": {"agree": 6, "disagree": 0}}, "r²SCAN against r²SCAN+rVV10": {"on_each_member's_sign": {"agree": 4, "disagree": 0}, "on_each_pair's_order": {"agree": 6, "disagree": 0}, "mean_difference": -0.525, "mean_absolute_difference_as_percent_of_the_mean_size": 7.3, "mean_absolute_difference_in_changes_between_members_as_percent_of_their_mean_size": 5.9}, "PBEsol against r²SCAN+rVV10": {"on_each_member's_sign": {"agree": 4, "disagree": 0}, "on_each_pair's_order": {"agree": 6, "disagree": 0}, "mean_difference": 0.825, "mean_absolute_difference_as_percent_of_the_mean_size": 12.2, "mean_absolute_difference_in_changes_between_members_as_percent_of_their_mean_size": 18.3}, "LDA against r²SCAN+rVV10": {"on_each_member's_sign": {"agree": 4, "disagree": 0}, "on_each_pair's_order": {"agree": 6, "disagree": 0}, "mean_difference": 1.38, "mean_absolute_difference_as_percent_of_the_mean_size": 19.2, "mean_absolute_difference_in_changes_between_members_as_percent_of_their_mean_size": 25.5}, "HSE06 against r²SCAN+rVV10": {"on_each_member's_sign": {"agree": 4, "disagree": 0}, "on_each_pair's_order": {"agree": 6, "disagree": 0}, "mean_difference": 0.1, "mean_absolute_difference_as_percent_of_the_mean_size": 3.5, "mean_absolute_difference_in_changes_between_members_as_percent_of_their_mean_size": 6.2}}}, {"quantity": "the wurtzite phase's C33, in GPa", "methods_and_checks": [{"for": ["AlN", "Al0.75Sc0.25N", "Al0.67Sc0.33N"], "about": "DFT, for one domain at 0 K, from structures that the learned potential PET-MAD proposed. Each functional has its own relaxations. Against measurements, the stiffness of stress-free cells in r²SCAN+rVV10 had errors of −16 to +14% (19 values) in AlN and its alloys."}, {"for": ["GaN"], "about": "DFT, for one domain at 0 K, from structures that the learned potential PET-MAD proposed. Each functional has its own relaxations. Against measurements, the stiffness of stress-free cells in r²SCAN+rVV10 had errors of −2 to +5% (5 values) in GaN."}], "members": [{"member": "AlN", "r²SCAN+rVV10": 366.0, "r²SCAN": 364.0, "PBEsol": 340.0, "LDA": 355.0, "HSE06": 364.0}, {"member": "GaN", "r²SCAN+rVV10": 367.0, "r²SCAN": 362.0, "PBEsol": 346.0, "LDA": 371.0, "HSE06": 366.0}, {"member": "Al0.75Sc0.25N", "r²SCAN+rVV10": 246.0, "r²SCAN": 246.0, "PBEsol": 221.0, "LDA": 229.0, "HSE06": 243.0}, {"member": "Al0.67Sc0.33N", "r²SCAN+rVV10": 249.0, "r²SCAN": 250.0, "PBEsol": 229.0, "LDA": 236.0, "HSE06": 250.0}], "agreement": {"margin": 1.5, "all methods": {"on_each_member's_sign": {"agree": 4, "disagree": 0}, "on_each_pair's_order": {"agree": 5, "disagree": 1}}, "r²SCAN against r²SCAN+rVV10": {"on_each_member's_sign": {"agree": 4, "disagree": 0}, "on_each_pair's_order": {"agree": 5, "disagree": 0, "too_close_to_tell": 1}, "mean_difference": -1.5, "mean_absolute_difference_as_percent_of_the_mean_size": 0.7, "mean_absolute_difference_in_changes_between_members_as_percent_of_their_mean_size": 4.2}, "PBEsol against r²SCAN+rVV10": {"on_each_member's_sign": {"agree": 4, "disagree": 0}, "on_each_pair's_order": {"agree": 5, "disagree": 0, "too_close_to_tell": 1}, "mean_difference": -23.0, "mean_absolute_difference_as_percent_of_the_mean_size": 7.5, "mean_absolute_difference_in_changes_between_members_as_percent_of_their_mean_size": 4.6}, "LDA against r²SCAN+rVV10": {"on_each_member's_sign": {"agree": 4, "disagree": 0}, "on_each_pair's_order": {"agree": 5, "disagree": 0, "too_close_to_tell": 1}, "mean_difference": -9.25, "mean_absolute_difference_as_percent_of_the_mean_size": 3.7, "mean_absolute_difference_in_changes_between_members_as_percent_of_their_mean_size": 13.5}, "HSE06 against r²SCAN+rVV10": {"on_each_member's_sign": {"agree": 4, "disagree": 0}, "on_each_pair's_order": {"agree": 5, "disagree": 0, "too_close_to_tell": 1}, "mean_difference": -1.25, "mean_absolute_difference_as_percent_of_the_mean_size": 0.6, "mean_absolute_difference_in_changes_between_members_as_percent_of_their_mean_size": 2.7}}}]}